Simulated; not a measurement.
{"formula": "BaAs", "space_group": "P-62m", "property": "lattice thermal conductivity", "of": {"temperature_K": 600}, "method": {"name": "the phonons' Boltzmann equation with three-phonon, four-phonon and isotope scattering, and wave-like tunnelling between branches, on forces from r²SCAN+rVV10", "program": "The DFT code, phono3py 4.13 and FourPhonon 1.3, with our own scripts for the force constants", "known_error": "In our tests near 300 K, some in PBEsol, crystals that were too anharmonic for this method or had imaginary modes came out at 0.3 to 4 times the measured value."}, "notes": ["An element's sites are numbered in the order in which the structure lists them.", "Wavevectors q are in the reciprocal axes of the conventional cell."], "caution": "Some of these results are doubtful; see the notes after them.", "values": {"conductivity_W_per_m_K": null}, "structure": {"cell": {"a": 8.707, "c": 6.535}, "sites": [["Ba", "3f", 0.3066, 0, 0], ["Ba", "3g", 0.6424, 0, 0.5], ["As", "2e", 0, 0, 0.3108], ["As", "4h", "1/3", "2/3", 0.1951]], "relaxed_in": "r²SCAN+rVV10", "starting_structure": "a calculated one, made by putting other elements into a structure from the Materials Project or the Crystallography Open Database and relaxing it with the learned potential PET-OMat"}, "ground_state": {"method": "r²SCAN+rVV10", "program": "dft", "energy_above_hull_meV_per_atom": 1, "magnetic_order": "none"}, "notes_on_the_results": {"notes": ["The conductivity isn't settled, since in displacements as large as thermal motion's at 600 K the cubic forces are 32.8% of the harmonic ones, and we trust force constants of the lattice at rest only up to 30%. Its phonons' widths are on average 4.2% of their frequencies. The fitted force constants give no imaginary phonon.", "The solution itself came to 1.18 W/(m K), as a mean over directions. That and the figures below may be far off, and count as no values. In our tests, crystals that were too anharmonic mostly came out at 0.4 to 0.9 times their measured conductivities, but CuI at 4 times. The force constants were fitted to the forces in 90 randomly displaced supercells, with Born charges found by perturbation theory with r²SCAN.", "By direction, the solution came to 1.20 W/(m K) in the plane of a and b, and 1.14 along c.", "The heat capacity is 1.15 MJ/(m³ K). In displacements as large as classical thermal motion's, the cubic forces are 33% of the harmonic ones. The strongest bonds set that figure, which says little of a loosely held atom. Over all the modes, most of which carry little heat, the phonons' widths are on average 4.2% of their frequencies, and would be 2.7% without four-phonon scattering. Four-phonon collisions make 12% of the scattering of those that carry the heat.", "Half of the heat is carried by phonons below 39 cm⁻¹, and nine tenths below 86, in a spectrum that reaches 248 and whose widest gap runs from 168 to 204. Half is carried by free paths of over 11 nm, in modes that hold 2.1% of the heat capacity. Half is carried by phonons that are faster than 1.8 km/s, and half by those that live longer than 5.5 ps. These medians follow whichever modes still carry the heat, so more scattering can raise them.", "By frequency, in steps of 20 cm⁻¹ from zero, the shares of the heat are 23, 27, 25, 12, 6 and 4%, with 2% above 120. By branch, counted from the lowest at each wavevector, the first 6 carry 26, 14, 27, 5, 3 and 4%, and the other 30 together 22%.", "These are the 8 modes with the largest shares of the heat on this mesh of 891 wavevectors, each with its number of equivalent wavevectors, its frequency, speed and lifetime, and their joint share: branch 3 at q = (1/9, 0, 0), ×6, 17 cm⁻¹, 3.4 km/s, 38 ps, 5.1%; branch 1 at q = (1/9, 0, 1/11), ×12, 12 cm⁻¹, 1.8 km/s, 75 ps, 4.6%; branch 1 at q = (1/9, 0, 0), ×6, 9 cm⁻¹, 1.8 km/s, 84 ps, 3.0%; branch 3 at q = (1/9, 0, 1/11), ×12, 25 cm⁻¹, 3.6 km/s, 9.0 ps, 2.3%; branch 3 at q = (0, 0, 1/11), ×2, 16 cm⁻¹, 3.4 km/s, 47 ps, 2.2%; branch 2 at q = (1/9, 0, 1/11), ×12, 13 cm⁻¹, 2.0 km/s, 20 ps, 1.5%; branch 3 at q = (2/9, 1/9, 0), ×12, 44 cm⁻¹, 3.2 km/s, 9.6 ps, 1.4%; branch 3 at q = (2/9, 1/9, 1/11), ×24, 47 cm⁻¹, 3.1 km/s, 5.2 ps, 1.4%. The modes nearest Γ also stand for the longer waves that the mesh misses, so their shares, and those of the lowest frequencies, depend on the mesh.", "It would be 14% higher without four-phonon scattering, the same with one isotope of each element, and the same by relaxation times, which treat every collision as resisting the flow. Tunnelling between modes gives 14% of it, or 0.16 W/(m K), which is left out of the shares of the heat above. Our own correction for the longest sound waves, which phono3py's mesh samples poorly, gives 8% of the conductivity. In grains of 100 nm, whose walls scatter every phonon, it is 0.98 W/(m K), or 83% as much. That includes 0.16 W/(m K) of tunnelling, which was calculated again with the walls' scattering added to the modes' widths. Of the heat in those grains, tunnelling aside, half is carried below 47 cm⁻¹ and nine tenths below 93, and the lowest three branches carry 60%. With tunnelling, the conductivity within such a grain is 0.99 W/(m K) along a, 0.99 along b and 0.96 along c. Tunnelling isn't calculated again for the mean values without four-phonon scattering and with one isotope of each element, but is held at 0.16 W/(m K).", "By the fitted force constants, the lowest optical mode at Γ is 66 cm⁻¹, with 65% of its kinetic energy on Ba (53% on Ba1 and 12% on Ba2) and 35% on As (23% on As1 and 12% on As2); and the lowest mode of the waves that double the cell, at M, is 41 cm⁻¹, moving the atoms mostly perpendicular to c, with 63% of its kinetic energy on Ba (33% on Ba1 and 30% on Ba2) and 37% on As (34% on As2). A mode can be low because its atoms are heavy, so these shares needn't show which atom is held most loosely.", "At 600 K its phonons are strongly damped. Heat then also shifts their frequencies, which is left out, and can change the value by a third or more.", "A separate calculation of its harmonic spectrum, by frozen waves, found no imaginary mode at its own wavevectors.", "The remaining notes are on the crystal's structure and ground state.", "At its size, the gap in r²SCAN+rVV10 is typically 20 to 40% too narrow, by our tests, and can be under half the real one."]}, "run_times": {"this_property": ["Drawing of randomly displaced supercells: 1 s on 4 vCPUs (AMD EPYC).", "r²SCAN+rVV10 single point, 94 runs: from 8 s (36 atoms, 6 k-points) to 38 s (60 atoms, 9 k-points) on 16 vCPUs (AMD EPYC), summing to 28 min.", "r²SCAN DFPT permittivity and Born charges with their ground state (12 atoms, 150 k-points, further k-points of its own for the field's response): 77 s on 16 vCPUs (AMD EPYC).", "phono3py and FourPhonon, phonon Boltzmann transport with three-phonon scattering and randomly sampled four-phonon processes, after a fit of force constants to given forces (12 atoms, 891 three-phonon q-points): 3.6 min on 16 vCPUs (AMD EPYC).", "Together these used 8.7 vCPU-hours."]}}